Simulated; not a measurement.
{"formula": "Al4C2SeS", "space_group": "I-4", "property": "lattice thermal conductivity", "of": {"temperature_K": 600}, "method": {"name": "the phonons' Boltzmann equation with three-phonon, four-phonon and isotope scattering, and wave-like tunnelling between branches, on forces from r²SCAN", "program": "The DFT code, phono3py 4.13 and FourPhonon 1.3, with our own scripts for the force constants", "known_error": "In our test of r²SCAN near 300 K on 44 crystals that are bonded in three dimensions, it lay typically 13% above single crystals' measured values and 50% above polycrystals', and one in ten was off by a factor of 2."}, "notes": ["Se and S are ordered here on sites with like surroundings, over which a real sample may mix them at random. The conductivity is the ordered model's. Scattering by disorder is left out, so the disordered alloy's may be several times lower, above all where it mixes unlike masses.", "The conductivity is a mean over directions, for the perfect lattice as it is at 0 K, whether or not that survives to this temperature.", "The force constants were fitted to the forces in 178 randomly displaced supercells, with Born charges found by perturbation theory with r²SCAN.", "The strongest bonds set the cubic forces' share, which says little of a loosely held atom.", "The carriers' medians are weighted by the heat that each mode carries, and that of the free path needn't be the product of the other two. These medians follow whichever modes still carry the heat, so more scattering can raise them.", "Branches are counted from the lowest at each wavevector.", "The phonons' mesh has 1,210 wavevectors, and a listed mode's share of the heat is that of all its equivalent wavevectors together. The modes nearest Γ also stand for the longer waves that the mesh misses, so their shares, and those of the lowest frequencies, depend on the mesh.", "Tunnelling between branches is in the conductivity, and is left out of the shares of the heat and of the medians.", "The grains' walls are taken to scatter every phonon. The values by axis within one grain have the bulk crystal's tunnelling.", "Wavevectors q are in the reciprocal axes of the conventional cell.", "The remaining notes are on the crystal's structure and ground state.", "The gap in r²SCAN is typically 20 to 30% too narrow, by our tests."], "structure": {"cell": {"a": 5.099, "c": 9.741}, "sites": [["Al", "8g", 0.1685, 0.2448, 0.1273], ["C", "2a", 0, 0, 0], ["C", "2c", 0, 0.5, 0.25], ["Se", "2b", 0, 0, 0.5], ["S", "2d", 0, 0.5, 0.75]], "relaxed_in": "r²SCAN", "starting_structure": "a calculated one from the Open Quantum Materials Database"}, "values": {"conductivity_W_per_m_K": 15, "conductivity_by_axis_W_per_m_K": {"a": 15, "b": 15, "c": 16}, "isotopically_pure_conductivity_W_per_m_K": 16, "conductivity_in_100_nm_grains_W_per_m_K": 9.1, "conductivity_by_axis_within_one_100_nm_grain_W_per_m_K": {"a": 9.5, "b": 9.5, "c": 8.2}, "frequency_below_which_heat_is_carried_in_100_nm_grains_cm-1": {"50%": 116, "90%": 264}, "percent_of_heat_by_the_lowest_three_branches_in_100_nm_grains": 69, "lattice_thermal_diffusivity_mm2_per_s": 6.3, "isochoric_heat_capacity_MJ_per_m3_K": 2.4, "heat_carriers": {"median_free_path_nm": 66, "median_speed_km_per_s": 3.9, "median_lifetime_ps": 15, "percent_of_heat_capacity_that_carries_half_the_heat": 1.3}, "frequency_below_which_heat_is_carried_cm-1": {"50%": 94, "90%": 238}, "percent_of_heat_by_frequency_cm-1": {"0 to 50": 20, "50 to 100": 35, "100 to 150": 26, "150 to 200": 6, "200 to 250": 7, "250 to 300": 4, "over 300": 4}, "percent_of_heat_by_branch": {"1": 33, "2": 26, "3": 22, "4": 1, "5": 3, "6": 4, "7 to 24": 12}, "modes_that_carry_the_most_heat": [{"branch": 3, "at": "q = (1/11, 0, 1/5)", "equivalent_wavevectors": 8, "frequency_cm-1": 75, "speed_km_per_s": 7.8, "lifetime_ps": 24, "percent_of_heat": 3.3}, {"branch": 3, "at": "q = (1/11, 0, 0)", "equivalent_wavevectors": 4, "frequency_cm-1": 44, "speed_km_per_s": 7.4, "lifetime_ps": 45, "percent_of_heat": 3.0}, {"branch": 1, "at": "q = (1/11, 0, 1/5)", "equivalent_wavevectors": 8, "frequency_cm-1": 34, "speed_km_per_s": 3.8, "lifetime_ps": 82, "percent_of_heat": 2.8}, {"branch": 3, "at": "q = (0, 0, 1/5)", "equivalent_wavevectors": 2, "frequency_cm-1": 49, "speed_km_per_s": 7.0, "lifetime_ps": 56, "percent_of_heat": 2.1}, {"branch": 2, "at": "q = (1/11, 1/11, 1/5)", "equivalent_wavevectors": 8, "frequency_cm-1": 49, "speed_km_per_s": 4.5, "lifetime_ps": 47, "percent_of_heat": 2.0}, {"branch": 2, "at": "q = (1/11, 0, 0)", "equivalent_wavevectors": 4, "frequency_cm-1": 33, "speed_km_per_s": 5.4, "lifetime_ps": 49, "percent_of_heat": 1.8}, {"branch": 3, "at": "q = (1/11, 1/11, 1/5)", "equivalent_wavevectors": 8, "frequency_cm-1": 92, "speed_km_per_s": 7.8, "lifetime_ps": 13, "percent_of_heat": 1.6}, {"branch": 1, "at": "q = (1/11, 0, 2/5)", "equivalent_wavevectors": 8, "frequency_cm-1": 65, "speed_km_per_s": 5.2, "lifetime_ps": 34, "percent_of_heat": 1.6}], "heat_capacity_weighted_anharmonic_linewidth_percent_of_frequency": 0.92, "cubic_forces_at_classical_thermal_displacements_percent_of_harmonic": 20, "four_phonon_percent_of_heat_carrying_phonons_scattering": 7, "tunnelling_percent_of_conductivity": 1}, "ground_state": {"method": "r²SCAN", "program": "dft", "energy_above_hull_meV_per_atom": 8, "magnetic_order": "none"}, "notes_on_the_results": {"notes": ["The conductivity would be 9% higher without four-phonon scattering, and 1% lower in the relaxation-time approximation.", "Our own correction for the longest sound waves, which phono3py's mesh samples poorly, gives 10% of the conductivity.", "By the fitted force constants, the lowest optical mode at Γ is 174 cm⁻¹, moving the atoms mostly perpendicular to c, with 52% of its kinetic energy on Al, 33% on Se and 13% on S; and the lowest mode of the waves that double the cell, at q = (1/2, 0, 1/2), is 120 cm⁻¹, moving the atoms mostly along c, with 67% of its kinetic energy on Se and 29% on Al.", "A separate calculation of its harmonic spectrum, by frozen waves, found no imaginary mode at its own wavevectors."]}, "run_times": {"this_property": ["Drawing of randomly displaced supercells: 2 s on 4 vCPUs (AMD EPYC).", "r²SCAN single point, 68 runs: from 6 s (32 atoms, 18 k-points) to 15 s (40 atoms, 24 k-points) on 16 vCPUs, summing to 10 min.", "r²SCAN single point, 114 runs: from 9 s (24 atoms, 16 k-points) to 34 s (40 atoms, 9 k-points) on 4 vCPUs (AMD EPYC), summing to 28 min.", "r²SCAN DFPT permittivity and Born charges with their ground state (8 atoms, 128 k-points, further k-points of its own for the field's response): 11 s on 16 vCPUs (AMD EPYC).", "phono3py and FourPhonon, phonon Boltzmann transport with three-phonon scattering and randomly sampled four-phonon processes, after a fit of force constants to given forces (8 atoms, 1,210 three-phonon q-points): 2.6 min on 16 vCPUs (AMD EPYC).", "Together these used 5.3 vCPU-hours."]}}